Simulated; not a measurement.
{"formula": "GaAl3N4", "space_group": "Cm", "property": "core-level shift in X-ray photoemission", "of": {"line": "Ga 2p", "reference": "gallium, in space group 64"}, "method": {"name": "r²SCAN without spin–orbit coupling, with a core electron taken out of one atom in a supercell of 72 atoms, and the valence electrons relaxed (ΔSCF). Our own script subtracts the reference crystal's result", "program": "VASP 6.6.1, with our DFT code and pydefect 0.10.1 for a charged supercell's images", "known_error": "In our tests on 31 lines of mostly covalent crystals with a gap and no oxygen or halogen, it missed the measured shifts by 0.3 eV on average, usually too high, and by about 0.9 in diamond, AlN and ZnS, while in ionic oxides most shifts were about 1 eV too high."}, "notes": ["The hole leaves the supercell charged. The screening part includes a correction of +0.51 eV for its periodic images, with the electrons' permittivity of 4.4 to 4.6 that our DFT code gives in r²SCAN.", "Counted from the valence band's top, as the known error's measurements of such crystals are too, a shift tells as much of that top as of the atom's charge. Counted from the Fermi level, as most spectra are, the line would lie higher by up to that top's real distance from the conduction band. The top is r²SCAN's, whose error differs between kinds of state, so a small shift between two crystals with unlike tops may be the functional's.", "A positive shift is a higher binding energy than the reference's. The initial-state part is from the level's depth in the ground state, and the screening part is positive where the hole is screened less well than in the reference. Satellites, vibrations and surfaces are left out.", "The level's depth is from the crystal's own cell, and the screening part from two runs of the supercell with the same settings, with the hole and without. There the hole's atom is a species of its own, and the others may have softer PAW files.", "The reference was calculated at its measured structure.", "The remaining notes are on the crystal's structure and ground state.", "The gap in r²SCAN is typically 20 to 30% too narrow, by our tests."], "values": {"binding_energy_from_the_valence_band_top_eV": 1115.26, "binding_energy_shift_eV": -1.14, "initial_state_part_eV": -2.75, "screening_part_eV": 1.61, "counted_from": "the valence band's top", "reference_counted_from": "the Fermi level"}, "structure": {"cell": {"a": 11.437, "b": 3.125, "c": 5.41, "beta": 118.23}, "sites": [["Ga", "2a", 0, 0, 0], ["Al", "2a", 0.2479, 0, 0.5825], ["Al", "2a", 0.4992, 0, 0.4999], ["Al", "2a", 0.7503, 0, 0.0836], ["N", "2a", 0.1937, 0, 0.1936], ["N", "2a", 0.4357, 0, 0.7633], ["N", "2a", 0.6886, 0, 0.6899], ["N", "2a", 0.9389, 0, 0.2791]], "relaxed_in": "r²SCAN", "starting_structure": "an ordered model of a disordered alloy, made by putting other elements into a structure from the Materials Project or the Crystallography Open Database and relaxing it with the learned potential PET-OMat"}, "ground_state": {"method": "r²SCAN", "program": "our DFT code", "energy_above_hull_meV_per_atom": 5, "magnetic_order": "none"}, "run_times": {"this_property": ["Our DFT code, r²SCAN DFPT permittivity and Born charges with their ground state (8 atoms, 120 k-points, further k-points of its own for the field's response): 10 s on 16 vCPUs (AMD EPYC).", "pydefect, image-charge correction: 1 s on 4 vCPUs (Intel Xeon).", "Its runs, timed or not, include those on its reference."]}}